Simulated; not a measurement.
{"material": "amorphous SiO₂/largely crystalline HfO₂ with an oxide layer of 75% Ce and 25% Gd", "family": "dipole layers between amorphous silica and largely crystalline hafnia", "design": {"dopant": "Ce", "codopant": "Gd", "share": 25}, "added_cations_1e14_per_cm2": {"Ce": 5.44, "Gd": 1.81}, "method": "Learned potentials made this structure. NEP89 quenched the two films, and PET-MAD relaxed them, and then, with every mass set to 25 u, melted the middle of the stack at 5000 K, held it at 3200 K for 4.5 ps, cooled it to 1400 K in 9 ps and then to 100 K, and relaxed it. r²SCAN in VASP at 420 eV (PAW, Γ point, dipole correction) then relaxed it for up to 12 steps, towards 0.12 eV/Å. Atoms tagged 0 stayed where the potentials put them, and those tagged 2 moved as one body. A threshold shift is the vacuum step of a blank, which is the same stack with a layer of HfO₂, less this stack's. The learned potential is poor for open 4f shells, so it melted Y in place of Gd, and only the DFT relaxation tells the two apart. There Gd is trivalent, with its 4f electrons held in the core, so their levels are left out of the gap. Our DFT code has no PAW file of Eu, Gd or Yb with 4f in the core, so VASP calculated these cells. The undoped ones are our DFT code's.", "check_against_measurements": "This method missed its check: for six elements, differences between mean shifts were 0.32 V off, where 0.25 was allowed and predicting no change gives 0.44. That supports a large change's direction, and not its size. The other quantities are unchecked. No measured shift was compared for Ce. Measured with Gd alone, in other stacks: about −0.35 V from a cap of unknown dose, though +0.11 V without the gate's silicon overlayer (Caraveo-Frescas et al., Applied Physics Letters, 2012).", "limits": "There is no silicon channel, gate metal or fixed charge, and the layer was put at the interface by hand. The potentials have no explicit long-range electrostatics. PET-MAD's energies favour large dipoles more than r²SCAN's do, so it probably exaggerates differences between layers. The slab's free faces can set its gap. The melt's height is fixed by an assumed volume for each oxide, which the added thickness mostly repeats.", "note": "This is one small glass. Its step scatters from glass to glass by 0.6 to 1.2 V, depending on the layer, so only the mean of many is a prediction. A state's shares are of its weight inside VASP's PAW spheres, and another division would give other shares.", "zero_of_the_shifts": "The blank only adds HfO₂ to HfO₂, which should shift nothing, yet its vacuum step lies 0.26 ± 0.05 V from that of the stack with no layer, for an unknown cause. So the zero of these shifts is unsure by about that much, and those from the blank were mostly more negative than the measured ones.", "threshold_shift_of_all_cells_V": {"mean": -0.508, "standard_error": 0.065, "cells": 121, "mean_from_the_stack_with_no_layer": -0.233}, "r2SCAN": {"vacuum_step_hafnia_less_silica_eV": -0.154, "slab_gap_eV": 1.352, "highest_filled_state_shares": {"Si": 0.0, "O": 0.95, "Hf": 0.05, "Gd": 0.0, "Ce": 0.0}, "lowest_empty_state_shares": {"Si": 0.0, "O": 0.01, "Hf": 0.0, "Gd": 0.0, "Ce": 0.98}, "threshold_shift_V": -1.39, "largest_force_left_eV_per_angstrom": 0.249, "dopants": {"Ce": {"effective_coordination_number": 5.34, "oxygen_bond_angstrom": 2.248, "share_of_its_oxygens_on_Si": 0.08, "share_of_its_oxygens_on_Hf": 0.77}, "Gd": {"effective_coordination_number": 5.56, "oxygen_bond_angstrom": 2.297, "share_of_its_oxygens_on_Si": 0.27, "share_of_its_oxygens_on_Hf": 0.55}}, "Si_O_Si_bridges": 46, "oxygens_on_one_Si": 4, "O_O_bonds": 0}, "structure_from_the_learned_potentials": {"cell_angstrom": [10.5, 10.5, 30.0], "elements": "Si O Si Si Si O O O O Si O O Si O O O O O Si O O Si O O Si Si O Si O Si O O O O Si O O Si O Si O O O Si Si O Si Si Si O Si O O O Si O O O O O O O O Si O O O O O Si O O Hf O Hf O O O O O O Hf O O O Hf Hf O Hf O O Hf Hf Hf O O Hf O Hf O O Hf Hf Hf O Hf O O O Hf O O Hf Hf Hf O O O O O O Hf O O Hf O O O O O O O O O O Hf O O Hf Hf O O O O Gd O O Ce O O O Ce O O O O Ce O Ce Gd Ce O O Ce O O O", "tags": "00001001110001000001110011011001110110111000011011000011100110111100100022121212221221212222211121112112212222112212212112211122222111111211111111111111111111111111111", "positions_angstrom": [[8.664, 9.329, 6.481], [10.185, 8.838, 6.42], [7.684, 6.596, 6.334], [7.259, 2.282, 8.76], [7.839, 8.825, 11.77], [2.057, 10.131, 6.402], [5.978, 1.662, 7.966], [2.546, 5.428, 11.324], [6.437, 7.134, 14.701], [2.832, 2.383, 9.31], [9.453, 3.037, 5.487], [3.985, 9.291, 7.877], [4.941, 5.082, 6.507], [10.175, 10.456, 9.67], [10.035, 4.465, 7.736], [1.264, 8.725, 8.466], [8.048, 9.364, 8.001], [1.68, 3.224, 8.533], [7.469, 8.053, 8.8], [4.192, 7.01, 12.518], [3.609, 7.416, 9.922], [2.466, 0.503, 11.697], [6.226, 5.941, 5.991], [8.746, 0.332, 5.871], [5.28, 4.377, 9.429], [3.873, 6.326, 11.119], [8.416, 2.32, 7.645], [9.16, 0.761, 10.625], [4.173, 3.219, 9.513], [5.539, 1.998, 6.42], [4.389, 0.881, 6.15], [5.95, 3.512, 18.799], [0.049, 8.035, 10.737], [7.862, 1.346, 9.91], [3.386, 0.126, 7.191], [2.508, 1.852, 10.813], [0.364, 4.829, 10.159], [2.026, 5.938, 6.355], [8.603, 10.262, 11.784], [5.298, 10.291, 11.768], [6.762, 3.702, 9.379], [6.88, 1.986, 5.498], [7.811, 8.13, 5.733], [4.512, 8.522, 9.178], [0.859, 4.606, 8.65], [9.892, 1.952, 11.429], [0.321, 2.213, 12.754], [1.22, 8.806, 6.844], [1.035, 4.973, 11.624], [5.118, 5.37, 10.686], [9.922, 4.499, 6.107], [8.8, 5.603, 5.712], [1.813, 5.718, 7.955], [5.887, 7.891, 8.66], [10.405, 7.621, 12.32], [1.077, 3.611, 12.488], [3.789, 10.447, 12.466], [4.932, 5.23, 8.111], [3.539, 5.602, 5.889], [1.954, 9.806, 10.763], [1.408, 0.939, 12.9], [0.9, 5.006, 5.591], [4.959, 9.698, 10.281], [0.734, 9.229, 9.887], [7.834, 8.115, 10.346], [0.91, 8.427, 13.212], [4.967, 3.49, 6.196], [1.839, 7.519, 6.102], [0.13, 6.023, 12.452], [8.409, 1.913, 6.073], [7.998, 6.759, 7.948], [3.024, 1.074, 8.435], [6.234, 5.192, 22.987], [7.346, 3.442, 22.697], [4.909, 0.155, 20.369], [10.067, 10.44, 22.499], [6.838, 5.098, 17.107], [7.676, 1.693, 24.511], [3.487, 8.394, 15.274], [4.868, 1.69, 24.463], [10.066, 3.435, 22.495], [3.57, 10.439, 24.086], [9.434, 8.362, 18.252], [2.098, 10.439, 22.694], [7.348, 10.444, 22.697], [10.069, 10.026, 17.207], [0.982, 1.689, 22.976], [7.019, 6.985, 19.275], [0.984, 8.69, 22.978], [2.426, 8.69, 24.508], [2.425, 1.692, 24.502], [8.822, 3.44, 24.084], [0.984, 5.188, 22.977], [10.41, 3.512, 20.096], [0.62, 1.717, 20.836], [8.66, 10.138, 20.002], [6.235, 8.694, 22.985], [9.401, 5.537, 18.708], [1.962, 6.763, 20.349], [8.516, 3.415, 19.898], [4.818, 10.442, 22.503], [5.111, 6.893, 20.189], [10.234, 6.668, 17.338], [8.821, 10.442, 24.086], [7.678, 5.191, 24.513], [4.515, 6.937, 14.456], [10.12, 1.69, 24.455], [4.868, 5.191, 24.461], [2.096, 6.94, 22.695], [6.232, 1.693, 22.986], [6.014, 1.192, 12.002], [5.874, 1.765, 20.914], [3.57, 6.939, 24.087], [3.568, 3.44, 24.086], [0.014, 10.302, 20.434], [10.065, 6.938, 22.495], [4.868, 8.689, 24.458], [6.856, 0.557, 14.854], [2.425, 5.189, 24.507], [1.041, 8.502, 16.581], [3.427, 3.739, 18.513], [8.824, 6.94, 24.086], [7.678, 8.696, 24.512], [6.085, 10.5, 18.782], [4.576, 3.484, 20.286], [3.574, 5.494, 20.553], [4.817, 6.94, 22.502], [10.12, 5.188, 24.452], [4.817, 3.44, 22.503], [2.097, 3.441, 22.69], [10.12, 8.685, 24.454], [3.516, 1.591, 19.997], [0.945, 8.57, 20.882], [5.993, 8.789, 20.765], [7.353, 4.168, 13.37], [4.794, 4.489, 17.218], [0.86, 5.145, 20.848], [7.346, 6.943, 22.702], [7.484, 8.937, 19.004], [7.492, 4.942, 19.112], [4.593, 6.477, 18.163], [1.546, 6.693, 18.409], [6.114, 5.094, 20.787], [3.485, 8.18, 19.904], [10.032, 2.714, 16.29], [4.919, 2.502, 16.539], [9.873, 2.249, 14.024], [6.673, 1.418, 17.025], [1.106, 0.992, 16.237], [8.879, 7.219, 15.817], [4.186, 5.319, 15.473], [7.784, 8.933, 14.991], [7.827, 2.96, 15.672], [9.942, 4.941, 16.083], [6.359, 9.109, 12.396], [7.442, 9.427, 16.996], [3.123, 8.212, 17.578], [8.898, 1.18, 17.388], [2.458, 1.644, 17.99], [1.527, 9.676, 14.774], [7.92, 5.282, 15.219], [3.528, 10.242, 17.685], [0.921, 10.494, 18.674], [7.432, 2.162, 13.544], [9.714, 9.836, 15.193], [8.783, 7.898, 12.733], [0.656, 2.996, 18.282]]}, "structure_after_r2SCAN": {"cell_angstrom": [10.5, 10.5, 30.0], "elements": "Si O Si Si Si O O O O Si O O Si O O O O O Si O O Si O O Si Si O Si O Si O O O O Si O O Si O Si O O O Si Si O Si Si Si O Si O O O Si O O O O O O O O Si O O O O O Si O O Hf O Hf O O O O O O Hf O O O Hf Hf O Hf O O Hf Hf Hf O O Hf O Hf O O Hf Hf Hf O Hf O O O Hf O O Hf Hf Hf O O O O O O Hf O O Hf O O O O O O O O O O Hf O O Hf Hf O O O O Gd O O Ce O O O Ce O O O O Ce O Ce Gd Ce O O Ce O O O", "tags": "00001001110001000001110011011001110110111000011011000011100110111100100022121212221221212222211121112112212222112212212112211122222111111211111111111111111111111111111", "positions_angstrom": [[8.664, 9.329, 6.481], [10.185, 8.838, 6.42], [7.684, 6.596, 6.334], [7.259, 2.282, 8.76], [7.833, 8.818, 11.778], [2.057, 10.131, 6.402], [5.978, 1.662, 7.966], [2.538, 5.452, 11.351], [6.286, 7.181, 14.839], [2.831, 2.382, 9.316], [9.453, 3.037, 5.487], [3.985, 9.291, 7.877], [4.941, 5.082, 6.507], [10.147, 10.424, 9.639], [10.035, 4.465, 7.736], [1.264, 8.725, 8.466], [8.048, 9.364, 8.001], [1.68, 3.224, 8.533], [7.469, 8.053, 8.8], [4.179, 6.991, 12.614], [3.626, 7.441, 9.984], [2.45, 0.511, 11.716], [6.226, 5.941, 5.991], [8.746, 0.332, 5.871], [5.27, 4.392, 9.446], [3.874, 6.344, 11.187], [8.416, 2.32, 7.645], [9.156, 0.746, 10.613], [4.167, 3.228, 9.517], [5.539, 1.998, 6.42], [4.389, 0.881, 6.15], [5.832, 3.424, 18.82], [0.05, 8.034, 10.767], [7.856, 1.339, 9.903], [3.386, 0.126, 7.191], [2.505, 1.85, 10.813], [0.374, 4.839, 10.158], [2.026, 5.938, 6.355], [8.616, 10.241, 11.773], [5.302, 10.299, 11.762], [6.752, 3.705, 9.369], [6.88, 1.986, 5.498], [7.811, 8.13, 5.733], [4.512, 8.522, 9.178], [0.859, 4.606, 8.65], [9.931, 1.931, 11.375], [0.288, 2.211, 12.74], [1.22, 8.806, 6.844], [1.028, 4.98, 11.633], [5.107, 5.383, 10.709], [9.922, 4.499, 6.107], [8.8, 5.603, 5.712], [1.813, 5.718, 7.955], [5.887, 7.891, 8.66], [10.387, 7.624, 12.353], [1.059, 3.61, 12.485], [3.792, 10.456, 12.451], [4.932, 5.23, 8.111], [3.539, 5.602, 5.889], [1.931, 9.819, 10.775], [1.397, 0.962, 12.914], [0.9, 5.006, 5.591], [4.977, 9.711, 10.267], [0.724, 9.22, 9.896], [7.825, 8.114, 10.348], [0.87, 8.422, 13.277], [4.967, 3.49, 6.196], [1.839, 7.519, 6.102], [0.11, 6.022, 12.458], [8.409, 1.913, 6.073], [7.998, 6.759, 7.948], [3.024, 1.074, 8.435], [6.055, 4.999, 23.018], [7.167, 3.249, 22.728], [4.695, -0.01, 20.338], [9.888, 10.247, 22.53], [6.7, 5.055, 17.17], [7.497, 1.5, 24.542], [3.395, 8.401, 15.493], [4.688, 1.496, 24.494], [9.887, 3.242, 22.526], [3.391, 10.246, 24.117], [9.312, 8.258, 18.437], [1.919, 10.246, 22.725], [7.168, 10.251, 22.728], [9.828, 9.909, 17.268], [0.803, 1.496, 23.007], [6.834, 6.886, 19.328], [0.805, 8.496, 23.01], [2.246, 8.497, 24.54], [2.246, 1.499, 24.533], [8.643, 3.246, 24.115], [0.805, 4.995, 23.008], [10.178, 3.314, 20.271], [0.452, 1.495, 20.849], [8.428, 10.067, 20.107], [6.056, 8.5, 23.016], [9.209, 5.479, 18.74], [1.802, 6.55, 20.464], [8.313, 3.302, 19.917], [4.639, 10.249, 22.534], [4.958, 6.728, 20.277], [10.123, 6.626, 17.461], [8.642, 10.249, 24.117], [7.499, 4.998, 24.544], [4.377, 6.955, 14.583], [9.94, 1.497, 24.486], [4.689, 4.998, 24.492], [1.917, 6.746, 22.726], [6.052, 1.5, 23.017], [6.044, 1.181, 12.034], [5.72, 1.579, 20.914], [3.391, 6.746, 24.118], [3.389, 3.246, 24.117], [-0.207, 10.069, 20.504], [9.886, 6.745, 22.526], [4.689, 8.496, 24.49], [6.842, 0.539, 14.961], [2.246, 4.996, 24.538], [0.884, 8.464, 16.699], [3.356, 3.495, 18.466], [8.645, 6.747, 24.118], [7.499, 8.503, 24.543], [5.981, 10.382, 18.782], [4.475, 3.326, 20.359], [3.429, 5.276, 20.581], [4.638, 6.747, 22.533], [9.941, 4.995, 24.483], [4.638, 3.247, 22.534], [1.918, 3.248, 22.721], [9.941, 8.492, 24.486], [3.331, 1.592, 20.274], [0.772, 8.372, 20.921], [5.8, 8.666, 20.78], [7.154, 4.215, 13.525], [4.69, 4.401, 17.24], [0.682, 4.949, 20.9], [7.167, 6.75, 22.733], [7.33, 8.844, 19.092], [7.347, 4.877, 19.169], [4.412, 6.385, 18.236], [1.405, 6.595, 18.51], [5.981, 4.954, 20.842], [3.3, 7.93, 20.056], [10.071, 2.732, 16.312], [5.154, 2.6, 16.38], [9.813, 2.264, 13.991], [6.714, 1.472, 17.218], [1.133, 0.979, 16.371], [8.755, 7.251, 15.945], [4.058, 5.318, 15.538], [7.695, 8.938, 15.034], [7.87, 3.0, 15.743], [9.931, 4.994, 16.114], [6.355, 9.111, 12.404], [7.63, 9.502, 17.113], [2.939, 8.139, 17.799], [8.897, 1.232, 17.452], [2.14, 1.53, 18.403], [1.45, 9.702, 14.899], [7.838, 5.287, 15.338], [3.438, 10.126, 18.492], [0.655, 10.338, 18.743], [7.305, 2.194, 13.704], [9.638, 9.855, 15.236], [8.758, 7.889, 12.76], [0.472, 2.951, 18.452]]}, "run_times": ["melt and quench of 2 cells with the learned potential PET-MAD, 64 runs (167 atoms): 2,707 to 6,148 s each on 4 vCPUs (AMD EPYC, Intel Xeon).", "r²SCAN relaxation in VASP, 127 runs (167 atoms): 1,610 to 22,745 s each on 16 vCPUs (AMD EPYC, Intel Xeon).", "HSE06 single point in VASP, 4 runs (167 atoms): 1,684 to 2,945 s each on 16 vCPUs (AMD EPYC, Intel Xeon).", "r²SCAN relaxation in VASP, with no result as it passed its time limit: 24,004 s on 16 vCPUs (Intel Xeon)."]}